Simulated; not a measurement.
{"formula": "Zr2Rh6B", "space_group": "Fm-3m", "property": "plasma frequency and Fermi velocity", "method": {"name": "r²SCAN", "program": "The DFT code and BoltzTraP2 26.3.1", "known_error": "In our tests on 28 metals, its plasma frequencies missed the measured ones by 13% in the median and were mostly too high, most of all in the magnets Fe and FeSn, at 1.7 and 2.6 times the measured."}, "notes": ["BoltzTraP2 interpolated the bands from 364 irreducible k-points. The sums over the Fermi surface are at 300 K, without spin–orbit coupling. The plasma frequency is Drude's, unscreened. All electrons are taken to have one mean free path λ, which isn't calculated. Correlations that make electrons heavier are left out."], "values": {"plasma_frequency_eV": 4.76, "rms_fermi_velocity_1e5_m_per_s": 4.27, "resistivity_times_mean_free_path_1e-16_ohm_m2": 10.2}, "structure": {"cell": {"a": 8.015}, "sites": [["Zr", "8c", 0.25, 0.25, 0.25], ["Rh", "24e", 0.2571, 0, 0], ["B", "4a", 0, 0, 0]], "relaxed_in": "r²SCAN", "starting_structure": "a calculated one, made by putting other elements into a structure from the Materials Project or the Crystallography Open Database and relaxing it with the learned potential PET-OMat"}, "ground_state": {"method": "r²SCAN", "program": "dft", "energy_above_hull_meV_per_atom": 0, "magnetic_order": "none"}, "notes_on_the_results": {"notes": ["On their own k-mesh, these sums have 0.68 states per eV and atom at the Fermi level."]}, "run_times": {"this_property": ["r²SCAN single point with band energies, 3 runs (9 atoms, 7×7×7 k-mesh): from 9 s (bands at 29 k-points) to 14 s (bands at 145 k-points) on 4 vCPUs (AMD EPYC), summing to 35 s.", "r²SCAN single point with band energies, 4 runs (9 atoms, 7×7×7 k-mesh): from 10 s (bands at 364 k-points) to 13 s (bands at 320 k-points) on 16 vCPUs (AMD EPYC), summing to 47 s.", "BoltzTraP2, band interpolation and Boltzmann transport, 4 runs (9 atoms, 9 bands): from 10 s (72 irreducible k-points) to 17 s (364 irreducible k-points) on 4 vCPUs (AMD EPYC), summing to 50 s.", "Together these used 18 vCPU-minutes."]}}